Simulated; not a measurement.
{"formula": "MnInAlSe4", "space_group": "I-4", "property": "effective masses", "method": {"name": "r²SCAN+rVV10 without spin–orbit coupling or phonons, as the bare bands' conductivity masses, averaged over each edge's carriers at 300 K", "program": "The DFT code and BoltzTraP2 26.3.1", "known_error": "We have no test on magnets, whose masses depend strongly on the functional."}, "notes": ["A carrier's mass is the harmonic mean over directions.", "The distance to the next band is the least at one k-point, among the states within 0.1 eV of the edge.", "The masses are averaged over magnetic domains.", "Spin–orbit coupling on its heavy atoms can change the masses markedly.", "The moments are held in their order, which a real crystal may have lost at 300 K. Another order, even of nearly the same energy, can halve or double a heavy mass.", "The remaining notes are on the crystal's structure and ground state.", "Without a U, the gap in r²SCAN+rVV10 of a compound with moments on an open d shell can be several times too narrow.", "r²SCAN+rVV10 can choose the wrong magnetic order, or give one to a crystal that really has none."], "structure": {"cell": {"a": 5.818, "c": 10.932}, "sites": [["Mn", "2a", 0, 0, 0], ["In", "2b", 0, 0, 0.5], ["Al", "2c", 0, 0.5, 0.25], ["Se", "8g", 0.2473, 0.2433, 0.1401]], "relaxed_in": "r²SCAN+rVV10", "starting_structure": "a calculated one, made by putting other elements into a structure from the Materials Project or the Crystallography Open Database and relaxing it with the learned potential PET-OMat"}, "values": {"electron_mass_mₑ": 0.33, "electron_masses_by_direction_mₑ": {"in the ab plane": 0.3, "along c": 0.43}, "electron_density_of_states_mass_mₑ": 0.32, "effective_density_of_conduction_states_at_300_K_per_cm3": 4.5e+18, "distance_to_the_next_conduction_band_of_its_spin_eV": 0.59, "hole_mass_mₑ": 2.7, "hole_masses_by_direction_mₑ": {"in the ab plane": 2.9, "along c": 2.4}, "hole_density_of_states_mass_mₑ": 3.3, "effective_density_of_valence_states_at_300_K_per_cm3": 1.5e+20, "distance_to_the_next_valence_band_of_its_spin_eV": 0.06}, "ground_state": {"method": "r²SCAN+rVV10", "program": "dft", "energy_above_hull_meV_per_atom": 0, "magnetic_order": "antiferromagnetic"}, "notes_on_the_results": {"notes": ["The magnetic cell is twice as large as the crystal's primitive cell. That folds the bands, so the next band can be the same one, brought from another wavevector."]}, "run_times": {"this_property": ["r²SCAN+rVV10 single point with band energies, 5 runs (14 atoms, 128 k-points, spin-polarised): from 66 s (bands at 86 k-points) to 2.4 min (bands at 301 k-points) on 16 vCPUs (AMD EPYC), summing to 8.9 min.", "BoltzTraP2, band interpolation and Boltzmann transport (14 atoms, 8 bands, 626 irreducible k-points): 12 s on 4 vCPUs (AMD EPYC).", "Together these used 2.4 vCPU-hours."]}}